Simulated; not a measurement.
{"formula": "MnSn2", "space_group": "Fddd", "property": "magnetic moments under pressure", "method": {"name": "r²SCAN, from cells of slightly less and more volume with the shape and atoms relaxed, at 0 K", "program": "dft", "known_error": "In our tests of r²SCAN on three strongly magnetic metals, the net moment's fall with pressure was within 12% of the measured one in two of them, but three times too small in YFe₂, and in 29 crystals whose d ln m/d ln V was 1 or more, another meta-GGA found no magnetic order in half, and typically differed by a factor of two in the rest."}, "notes": ["r²SCAN can give V, Cr or Mn moments that are too large, or that the real metal lacks, and may then make it far too soft. In one test, on ten metals in which a third or more of the atoms were of those elements and had at least 1 μB, three bulk moduli were 24 to 43% below the measured ones, and the rest within 18%.", "The values leave out spin–orbit coupling.", "The remaining notes are on the crystal's structure and ground state.", "r²SCAN puts grey tin, the reference for Sn, about 0.1 eV per atom too far below white tin, the metal (against the real difference in Mehl et al., arXiv:2010.07168). So a metal's formation energy can be about 0.1 eV too high for each Sn atom, as our fit to measured intermetallics also finds, with a wide scatter. That changes its energy above the hull only where elemental Sn is a competing phase.", "r²SCAN can give a metal moments that are too large, or that the real one lacks, and can choose the wrong order.", "r²SCAN's large moments on Mn made several metals' volumes over 5% too large in our tests."], "caution": "The crystal's structure or ground state is in some doubt; see the notes after the results.", "values": {"log_moment_slope_with_log_volume": 1.04, "hydrostatic_bulk_modulus_GPa": 54.4}, "structure": {"origin_choice": 2, "cell": {"a": 5.565, "b": 9.705, "c": 18.567}, "sites": [["Mn", "16g", 0.125, 0.125, 0.2524], ["Sn", "16f", 0.125, 0.2903, 0.125], ["Sn", "16g", 0.125, 0.125, 0.5419]], "relaxed_in": "r²SCAN", "starting_structure": "a calculated one from the Alexandria database"}, "ground_state": {"method": "r²SCAN", "program": "dft", "energy_above_hull_meV_per_atom": 56, "magnetic_order": "antiferromagnetic"}, "notes_on_the_results": {"notes": ["With 2% less and more volume (steps of 0.02 in ln V), and the shape and atoms relaxed, in the same magnetic order, the pressure changes by +1.16 and −1.02 GPa, which is a bulk modulus of 54.4 GPa. Each 1% of volume changes a by 0.34%, b by 0.35% and c by 0.31%.", "The integral of the spin density's size, which is 1.33 μB per atom, changes by −2.06% when squeezed and by +2.08% when stretched, so d ln m/d ln V is 1.04.", "The remaining notes are on the crystal's structure and ground state.", "Another structure of this formula, a measured one (COD 2207460) in space group I4/mcm, lies 6 meV per atom below the crystal."]}, "run_times": {"this_property": ["r²SCAN relaxation in a fixed cell, 6 runs (12 atoms, 375 k-points, spin-polarised): from 36 s (1 step) to 84 s (3 steps) on 16 vCPUs (AMD EPYC), summing to 5.3 min."]}}